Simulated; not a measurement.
{"formula": "CaCuSi4O10", "space_group": "P4/ncc", "property": "band gap", "method": {"name": "HSE06, without phonons or spin–orbit coupling", "program": "dft", "known_error": "In our tests on nine magnetic oxides of copper, HSE06's gap was always wider than the measured one, by 1.4 eV on average."}, "notes": ["The least direct gap is taken within one spin.", "Excitations within a partly filled d shell can absorb light far below this gap.", "The remaining notes are on the crystal's structure and ground state.", "r²SCAN can choose the wrong magnetic order, or give one to a crystal that really has none."], "caution": "The crystal's structure or ground state is in some doubt; see the notes after the results.", "structure": {"origin_choice": 2, "cell": {"a": 7.306, "c": 15.155}, "sites": [["Ca", "4b", 0.75, 0.25, 0], ["Cu", "4c", 0.25, 0.25, 0.082], ["Si", "16g", 0.0022, 0.0731, 0.3531], ["O", "8f", 0.5391, 0.4609, 0.25], ["O", "16g", 0.003, 0.7072, 0.6258], ["O", "16g", 0.0068, 0.1486, 0.0816]], "relaxed_in": "r²SCAN", "starting_structure": "a measured one from the Crystallography Open Database"}, "values": {"band_gap_eV": 4.69, "gap_type": "between opposite spins", "valence_top_at": "Γ", "conduction_bottom_at": "M", "least_direct_gap_eV": 5.36, "least_direct_gap_at": "Γ", "sizes_of_the_largest_moments_within_atomic_spheres_μB": {"Cu": 0.77}}, "ground_state": {"method": "r²SCAN", "program": "dft", "energy_above_hull_meV_per_atom": 12, "band_gap_eV": 2.15, "magnetic_order": "ferromagnetic", "kind_of_order_is_decided_in_this_method": false}, "notes_on_the_results": {"notes": ["The valence top is in the majority spin, and the conduction bottom in the other.", "The remaining notes are on the crystal's structure and ground state.", "The magnetic order is undecided, since the lowest states are too close to rank with confidence."]}, "run_times": {"this_property": ["HSE06 single point with band energies (64 atoms, 8 k-points, bands at 4 k-points, spin-polarised): 92 s on 32 vCPUs (AMD EPYC)."]}}